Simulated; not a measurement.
{"formula": "HfMnGa5", "space_group": "P4/mmm", "property": "Bader charges", "method": {"name": "r²SCAN, with Bader's analysis of the density", "program": "our DFT code", "known_error": "In our tests on over 100 crystals, our DFT code's and VASP's mean charges of an element differed by 0.01 e in the median, and by about 0.3 e at most, in perchlorates, where our DFT code's match a calculation with all the electrons."}, "notes": ["Sites are numbered by element in the order of the structure's list, and are given only where an element's atoms differ by 0.05 e or more.", "A Bader charge is not an oxidation state: in a salt it's usually smaller, and in an alloy it also counts how the atoms share the space.", "Our own script averages the atoms' charges, and gives any maximum of the density on a bond between two like atoms of a non-metal or metalloid to those atoms.", "Electrons between the atoms, as in an electride, count as an atom's unless the density has a maximum there.", "The values leave out spin–orbit coupling.", "The remaining notes are on the crystal's structure and ground state.", "r²SCAN can give a metal moments that are too large, or that the real one lacks, and can choose the wrong order."], "values": {"mean_charges_e": {"Hf": 1.38, "Mn": 0.11, "Ga": -0.3}, "charges_of_unlike_sites_e": {"Ga1": -0.47, "Ga2": -0.26}, "mean_basin_volumes_Å3": {"Hf": 14.9, "Mn": 12.4, "Ga": 17.6}}, "structure": {"cell": {"a": 4.144, "c": 6.706}, "sites": [["Hf", "1a", 0, 0, 0], ["Mn", "1b", 0, 0, 0.5], ["Ga", "1c", 0.5, 0.5, 0], ["Ga", "4i", 0, 0.5, 0.3005]], "relaxed_in": "r²SCAN", "starting_structure": "a calculated one from the Alexandria database"}, "ground_state": {"method": "r²SCAN", "program": "our DFT code", "energy_above_hull_meV_per_atom": 37, "magnetic_order": "antiferromagnetic"}, "run_times": {"this_property": ["Our DFT code, r²SCAN single point with Bader charges (14 atoms, 392 k-points, spin-polarised): 37 s on 16 vCPUs (AMD EPYC)."]}}